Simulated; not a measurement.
{"formula": "Ba2SeS", "space_group": "R-3m", "property": "point defect", "of": {"defect": "F on S's site"}, "method": {"name": "HSE06 supercell at one k-point, with the atoms held where r²SCAN+rVV10 left them after a search in PBEsol, and corrected for its size", "program": "VASP 6.6.1, with our DFT code for the band gap and the permittivities, and pydefect 0.10.1 for the correction"}, "notes": ["Charges from +1 to −1 were calculated, in a supercell of 48 atoms whose images lie 12.2 Å apart. There, at one mean-value k-point, away from Γ, VASP relaxed ten defect structures with PBEsol, and then, with r²SCAN+rVV10, the best at each charge that the defect held. A relaxation stops, often at its first step in the second functional, once it is predicted to gain under 4 meV more in the first or 8 meV in the second, and that gain is counted. One that runs out of steps may have up to 50 meV left. The size correction (after Kumagai and Oba) uses a static permittivity of 12.3 to 12.4 by axis.", "Only the nearest neighbours are listed, so longer bonds may be left out.", "The remaining notes are on the crystal's structure and ground state.", "The gap in r²SCAN+rVV10 is typically 20 to 30% too narrow, by our tests."], "caution": "Some of these results are doubtful; see the notes after them.", "structure": {"cell": {"a": 4.595, "c": 22.526}, "sites": [["Ba", "6c", 0, 0, 0.2473], ["Se", "3a", 0, 0, 0], ["S", "3b", 0, 0, 0.5]], "relaxed_in": "r²SCAN+rVV10", "starting_structure": "a calculated one from the Alexandria database"}, "values": {"host_band_gap_eV": 2.9, "stable_charges": [1, 0], "further_charges_may_be_stable": true, "transition_levels": [{"charges": "+1/0", "above_valence_band_eV": 2.87, "below_conduction_band_eV": 0.04, "kind": "shallow donor"}]}, "ground_state": {"method": "r²SCAN+rVV10", "program": "our DFT code", "energy_above_hull_meV_per_atom": 4, "magnetic_order": "none"}, "notes_on_the_results": {"notes": ["VASP then ran HSE06 on two of the defect's structures and on the perfect cell, with the atoms held. Those are the states that were stable in r²SCAN or might become so, and the hybrid hasn't tested any other charge. The valence-band top is the perfect cell's highest level, moved by r²SCAN's step from its k-point to the true top, and the gap of 2.9 eV is HSE06's by our DFT code.", "As the Fermi level rises through the gap, the defect's charge goes from +1 to 0. (+1/0) is shallow: no deeper state of its electron was found, and a hydrogen-like model with a calculated band mass of 0.41 free-electron masses binds it by roughly 0.036 eV. No negative state was found to be stable in the gap.", "Counting from the valence-band top, the study from r²SCAN+rVV10's energies, in the same gap, has (+1/0) shallow, about 0.036 eV from the conduction-band bottom by a hydrogen-like model.", "At a charge of +1, it has 3 Ba at 2.77 to 2.83 Å, where S had 6 Ba at 3.21 Å (of which 3 Ba are now 3.73 to 3.79 Å away), and lies 0.7 Å off the site.", "In HSE06 some of the charge is in a band at a charge of 0, so that state is left out.", "At a charge of −1 the extra electrons spread widely from each of the search's usual starting structures that settled in PBEsol, whose conduction band lies too low. So three distorted starting structures were relaxed again at a k-point where that band lies 0.28 eV higher. None gave a settled structure with those electrons localised in the gap. A DX centre isn't ruled out.", "These further numbers aren't settled. A state at a charge of 0 isn't counted, since some of the charge is in a band. If it is counted, then by HSE06's own states, at +1 and 0, (+1/0) lies 0.10 eV inside the conduction band. The energy of so spread an electron depends on the cell. At its one k-point, the perfect crystal's lowest empty level lies 0.33 eV above the conduction-band bottom, and the electron gains up to 0.08 eV by exchange with itself.", "A shallow level's depth isn't the hybrid's own, since the model takes its mass and permittivity from the study in r²SCAN. HSE06 often makes so wide a gap too narrow, by a few tenths of an eV or, in the widest, by over 2 eV, so levels may lie further from one edge or both than is given, and one just inside the true gap may be missed."], "on_the_method": {"known_error": "Twenty donors' levels were 0.13 eV from measured ones on average, but the eight deeper than 0.1 eV were 0.3 off and the worst 1.2."}}, "run_times": {"this_property": ["Our DFT code, r²SCAN single point, 2 runs (4 atoms): 4 s (64 k-points) and 5 s (256 k-points) on 4 vCPUs (AMD EPYC).", "Our DFT code, r²SCAN single point with band energies, 2 runs (4 atoms, 64 k-points): 5 s (bands at 9 k-points) and 6 s (bands at 48 k-points) on 4 vCPUs (AMD EPYC).", "Our DFT code, HSE06 single point (4 atoms, 64 k-points): 10 s on 16 vCPUs (Intel Xeon).", "Our DFT code, r²SCAN single point with band energies (4 atoms, 196 k-points, bands at 4 k-points): 10 s on 4 vCPUs (Intel Xeon).", "Our DFT code, r²SCAN DFPT Γ-point phonons, permittivity and Born charges with their ground state (4 atoms, 108 k-points, further k-points of its own for the field's response): 57 s on 4 vCPUs (Intel Xeon).", "pydefect, finite-size charge corrections, 9 runs: 2 s each on 4 vCPUs (AMD EPYC), summing to 18 s.", "Its runs, timed or not, include those on the perfect crystal, and the semilocal search for the defect's structures."]}}